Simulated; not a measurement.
{"formula": "RhPt6Cu", "space_group": "P4/mmm", "property": "band gap", "method": {"name": "HSE06, without phonons or spin–orbit coupling", "program": "dft", "known_error": "In our tests HSE06 closed several narrow gaps, of up to 0.3 eV, and an optical one of 0.75 eV. A zero can also be false where the real crystal has a lower symmetry."}, "notes": ["The remaining notes are on the crystal's structure and ground state.", "The magnetic orders were compared without spin–orbit coupling, which is strong on Rh, and can change which is lowest.", "r²SCAN can give a metal moments that are too large, or that the real one lacks, and can choose the wrong order."], "values": {"band_gap_eV": 0.0}, "structure": {"cell": {"a": 3.895, "c": 7.756}, "sites": [["Rh", "1a", 0, 0, 0], ["Pt", "1c", 0.5, 0.5, 0], ["Pt", "1d", 0.5, 0.5, 0.5], ["Pt", "4i", 0, 0.5, 0.2537], ["Cu", "1b", 0, 0, 0.5]], "relaxed_in": "r²SCAN", "starting_structure": "a calculated one from the Alexandria database"}, "ground_state": {"method": "r²SCAN", "program": "dft", "energy_above_hull_meV_per_atom": 4, "band_gap_eV": 0.0, "band_gap_with_spin_orbit_eV": 0.0, "magnetic_order": "ferromagnetic"}, "notes_on_the_results": {"notes": ["Neither spin has a gap at the Fermi level in HSE06."]}, "run_times": {"this_property": ["HSE06 single point with band energies (8 atoms, 128 k-points, bands at 9 k-points, spin-polarised): 43 s on 16 vCPUs (AMD EPYC).", "HSE06 single point (8 atoms, 128 k-points, spin-polarised): 32 s on 16 vCPUs (AMD EPYC).", "Together these used 20 vCPU-minutes."]}}